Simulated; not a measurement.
{"film": "amorphous Ga–Zn oxide (Ga:Zn = 1:1)", "defect": "an oxygen vacancy", "method": "Plane-wave PAW DFT in VASP 6.6.1, with the potentials In_d, Ga_d_GW, Zn, O and H, at 450 eV, in a periodic amorphous cell of about 72 metal atoms, made self-consistent at the one k-point (¼, ¼, ¼). Each run begins with a rough one in PBEsol, which in a charged cell gives a BRMIX warning, as it starts from neutral atoms. Every run is a single point at a structure that r²SCAN relaxed in our DFT code, in a cell that a learned potential had quenched. A defect's structure is a minimum from a search about one site. It needn't be the lowest there, nor its charge the stable one. The cell has one defect for about 100 O, and a uniform background cancels any charge. Its O are matched to the perfect film's by the least movement, which also names any vacant site, and a distance from the defect is from the nearest of that site and its H. r²SCAN and LAK are meta-GGAs, and HSE06 is a screened hybrid. A shift is a core electron's binding energy, as XPS sees it, less its element's mean in the perfect cell. An initial-state shift has no hole, and is that of the depth of r²SCAN's 1s level, for the metals too. A shift with the hole comes from the cost in total energy of taking an electron from one atom's O 1s, In 3d, Ga 2p or Zn 2p shell and out of the cell, while the valence electrons relax, without spin, and the atoms and the other core electrons are held. That cost less the 1s level's depth is set against its mean over eight O, or two atoms of that metal, drawn at random from the perfect cell, and the difference is added to the initial-state shift. A defect's cell is aligned with the perfect one on the levels of the half of the atoms that lie furthest from the defect. The atoms described are any hydroxyl's O, the nearest metal to any H on metal and, where electrons are trapped, the nearby metal or pair of metals whose spheres gain most s electrons in r²SCAN. Beside an H, those must also match the metals that hold the electrons in our DFT code. If that leaves no O or no metal, the most changed one is added, which is that within 4 Å whose 1s level the defect moves most, up or down. In, Ga and Zn count as bonded to O within 2.65, 2.35 and 2.5 Å, and to H within 2.45, 2.2 and 2.25, and H to O within 1.3.", "film's_making": "The film is modelled by 8 cubic, periodic and stoichiometric cells of 162 atoms, with no surface and no hydrogen of their own. A learned potential cooled each from a melt, at 10 K/ps from 1,900 to 700 K, at no pressure. r²SCAN relaxed the cells to zero pressure, though a cube keeps a shear stress of about 1 GPa, and aged them: it put a vacancy (neutral, and +2) or a proton at each O, or a hydride beside each metal atom, relaxed, undid that and relaxed again, and kept any form that was over 0.04 eV lower with no O–O or metal–metal bond. A wider search can still find lower ones. A sputtered or ALD film isn't made so, and its structure may differ.", "known_errors": "An initial-state shift can have the wrong sign beside a defect: in our first 450 or so defects, r²SCAN's hole added 0.4 to 1.0 eV at a hydroxyl, and took 0.3 to 1.0 eV from a metal with trapped electrons, 0.2 ± 0.1 from a hydride's metal and 0.1 ± 0.2 from an O beside a vacancy. Beside a charged defect that was alone, with no free carriers, the shifts would be roughly 0.2 eV higher for each positive charge and lower for each negative one, which can be 100% of them, and that isn't added. The few drawn atoms leave the zero of the shifts with a hole unsure by about 0.04 eV, or 8% of a shift of 0.5 eV. In five defects' cells, a cutoff of 600 eV or four k-points moved r²SCAN's shifts by at most 0.01 eV, or 2% of their mean size. Between gases, such shifts were within about 5% of those of PySCF with all electrons, though each metal had only two or three gases. No larger cell was tried, and no second code has repeated a film.", "lab_check": "Against hydroxyls' measured O 1s shifts in eight crystalline hydroxides and oxyhydroxides, r²SCAN's were 14% (0.16 eV) off on average, mostly too small, which passes our bar of 25%. LAK's and HSE06's were 12% off. In amorphous InGaZnO₄, ZnGa₂O₄ and ZnAl₂O₄, seven separations of O 1s from a metal's line, less the same in that metal's own oxide, were 92% (0.23 eV) off in r²SCAN, which misses that bar, though the sources themselves scatter by 0.1 to 0.3 eV. The shifts of metal–metal bonds in GaSe and InSe had the right sign and were 33% too small, but are too few for a test. No shift at a vacancy or a hydride was checked.", "series": "XPS shifts: oxygen vacancies in amorphous Ga–Zn oxide (Ga:Zn = 1:1)", "cell": {"name": "cell 6, site 89", "atoms_with_no_defect": "Ga36 Zn36 O90", "side_Å": 12.66, "film's_density_g/cm³": 5.17}, "charge": "+2", "metals_about_the_vacant_site_in_the_perfect_film": "Ga2Zn", "atoms_within_4_Å_of_the_defect_or_described_below,_by_their_numbers_in_this_cell,_xyz_in_Å": "the vacant site: 0.00 0.00 0.00; Zn 45: 0.01 1.27 -2.16; Ga 6: 0.64 -2.82 0.03; O 128: 2.88 -0.26 0.18; O 103: 1.83 0.76 -2.16; Ga 13: -1.73 0.87 2.21; Zn 37: -2.47 -1.59 -0.19; O 136: -1.14 -2.79 0.06; O 157: -2.50 -0.66 1.58; O 114: 1.29 -2.18 1.68; Ga 15: 2.57 -0.83 -1.54; O 100: 1.54 -2.34 -1.46; O 116: -1.24 2.50 1.64; O 135: -0.45 -0.05 3.24; O 139: -2.71 -0.59 -1.82; O 92: -1.61 2.22 -1.99; O 79: -0.38 -0.08 -3.42; O 147: 1.90 2.53 1.54; Ga 22: 3.10 1.57 0.59; Ga 12: 0.14 -1.79 3.08; Ga 30: -1.68 -1.28 -3.21; Ga 32: -3.18 1.18 -1.89; Zn 67: 3.09 -1.46 1.89", "about_this_form": ["A wider search in r²SCAN has since found a lower form at this site and charge.", "The film doesn't go back once this defect is undone, so its changes include a lasting rearrangement."], "atoms": [{"line": "O 1s of atom 147", "is": "the most changed O within 4 Å", "neighbours_(and_how_many_O_each_metal_has)": "Ga at 1.81 Å (4 O), Ga at 1.84 Å (4 O), Zn at 2.11 Å (4 O)", "from_the_defect_Å": 3.52, "in_the_perfect_film": "Ga at 1.86 Å (4 O), Ga at 1.89 Å (4 O), Ga at 1.89 Å (4 O)", "moved_from_there_Å": 0.76, "initial-state_shift_in_r²SCAN_eV": -0.49, "of_which_the_change_from_the_perfect_film_eV": -0.98, "shift_with_the_hole_eV": {"r²SCAN": -0.42, "LAK": -0.42, "HSE06": -0.43}}, {"line": "Zn 2p of atom 45", "is": "the most changed metal within 4 Å", "neighbours": "O at 1.88, 1.89 and 1.90 Å; nearest metal Zn at 2.80 Å", "from_the_defect_Å": 2.51, "in_the_perfect_film": "O at 1.92, 1.99, 1.99 and 2.03 Å; nearest metal Zn at 2.98 Å", "moved_from_there_Å": 0.57, "initial-state_shift_in_r²SCAN_eV": 1.12, "of_which_the_change_from_the_perfect_film_eV": 0.94, "shift_with_the_hole_eV": {"r²SCAN": 0.93, "LAK": 0.9, "HSE06": 0.96}}], "other_atoms_within_4_Å": {"columns": "the atom (and its neighbours), its distance from the defect in Å, its initial-state shift in r²SCAN, and the change in that from the perfect film, in eV", "rows": ["Ga 6 (4 O) 2.89 0.20 0.06", "O 128 (Ga2Zn) 2.90 -0.17 -0.04", "O 103 (Ga2Zn) 2.94 0.19 0.27", "Ga 13 (4 O) 2.94 0.29 0.07", "Zn 37 (4 O) 2.95 -0.17 0.18", "O 136 (GaZn2) 3.01 -0.50 -0.01", "O 157 (GaZn3, was Zn4) 3.03 0.22 0.80", "O 114 (Ga2Zn, was Ga2Zn2) 3.04 0.65 -0.41", "Ga 15 (4 O) 3.11 0.01 0.02", "O 100 (Ga2Zn) 3.16 0.34 0.18", "O 116 (GaZn2, was GaZn3) 3.24 -0.17 0.11", "O 135 (Ga2Zn) 3.28 0.49 -0.05", "O 139 (Ga2Zn) 3.32 0.35 0.14", "O 92 (Ga2Zn) 3.39 0.48 0.47", "O 79 (GaZn2) 3.44 -0.69 0.05", "Ga 22 (4 O) 3.52 -0.22 -0.45", "Ga 12 (4 O) 3.56 0.69 0.00", "Ga 30 (4 O) 3.84 -0.30 -0.08", "Ga 32 (4 O) 3.88 0.26 0.21", "Zn 67 (4 O) 3.90 0.39 -0.02"]}, "initial-state_shifts_in_r²SCAN_of_the_cell's_89_O": {"mean_change_from_the_perfect_film_of_the_12_within_4_Å_eV": 0.04, "greatest_eV": {"here": 0.87, "at_the_same_sites_in_the_perfect_film": 1.06}, "number_over_+0.8_eV": {"here": 1, "at_the_same_sites_in_the_perfect_film": 1}}, "rough_addition_to_the_shifts_beside_the_defect_if_it_were_alone,_with_no_background_or_free_carriers,_as_a_point_charge_in_the_film's_calculated_static_permittivity_eV": 0.49, "mean_seconds_for_one_hole_on_16_vCPUs,_with_the_last_two_starting_from_r²SCAN's_orbitals": {"the start in PBEsol": 238, "r²SCAN": 298, "LAK": 311, "HSE06": 2494}, "run_times": ["r²SCAN ground state, with core levels and field gradients, in VASP, 2 runs (161 to 162 atoms): 340 to 529 s each on 16 vCPUs (AMD EPYC, Intel Xeon).", "single points with a core hole in r²SCAN, then LAK, then HSE06, in VASP, 2 runs (161 atoms): 2,993 to 3,692 s each on 16 vCPUs (AMD EPYC, Intel Xeon).", "LAK ground state, with core levels and field gradients, in VASP (161 atoms): 719 s on 16 vCPUs (Intel Xeon).", "HSE06 ground state, with core levels and field gradients, in VASP (161 atoms): 2,815 s on 16 vCPUs (Intel Xeon)."]}